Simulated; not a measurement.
{"formula": "Cu3HfTe4", "space_group": "P-43m", "property": "electric field gradients and quadrupole couplings", "method": {"name": "r²SCAN+rVV10", "program": "dft", "known_error": "In our tests on 74 crystals, 83 quadrupole couplings of various elements lay typically 10% from the measured ones, and within 25% four times in five, though small ones can be far off."}, "notes": ["The gradients are for atoms at rest. Vzz is the tensor's principal value of largest size. A coupling is the size of eQVzz/h, for the isotope's tabulated quadrupole moment Q (Stone, IAEA, INDC(NDS)-0833, 2021).", "Spin–orbit coupling is left out, which can move the gradients at and beside Hf and Te. In our tests it moved some heavy elements' by next to nothing, and Bi's in Bi₂Se₃ by over half."], "caution": "Some of these results are doubtful; see the notes after them.", "values": {"sites": {"Cu": {"Vzz_1e21_V_per_m2": -0.81, "asymmetry": 0.0, "Vzz_axis": "along ⟨100⟩", "isotope": "63Cu", "quadrupole_coupling_size_MHz": 4.32, "highest_NQR_line_MHz": 2.16}, "Hf": {"Vzz_1e21_V_per_m2": 0.0}, "Te": {"Vzz_1e21_V_per_m2": -20.1, "asymmetry": 0.0}}}, "structure": {"cell": {"a": 5.915}, "sites": [["Cu", "3c", 0, 0.5, 0.5], ["Hf", "1b", 0.5, 0.5, 0.5], ["Te", "4e", 0.2333, 0.2333, 0.2333]], "relaxed_in": "r²SCAN+rVV10", "starting_structure": "a calculated one from the Alexandria database"}, "ground_state": {"method": "r²SCAN+rVV10", "program": "dft", "energy_above_hull_meV_per_atom": 50, "magnetic_order": "none"}, "notes_on_the_results": {"notes": ["Among the atoms of Cu, Vzz lies along 3 different directions.", "By Löwdin's projections, Cu's d orbitals hold 9.74 electrons, and dxy + dx²−y² − (dxz + dyz)/2 − dz² is +0.03, with z along the axis of Vzz. These counts move charge from anions to cations, so they compare only between sites with like neighbours, and to about 0.03 electron. A positive imbalance makes Vzz more positive, but uneven p orbitals, which aren't counted, often outweigh it.", "At Te, a coarser mesh of k-points may change the gradient by up to a quarter, or by 0.04 × 10²¹ V/m² where it is small."]}, "run_times": {"this_property": ["r²SCAN+rVV10 single point with electric field gradients (8 atoms, 2,048 k-points): 17 s on 16 vCPUs (AMD EPYC).", "r²SCAN+rVV10 single point with electric field gradients (8 atoms, 11×11×11 k-mesh): 32 s on 4 vCPUs (AMD EPYC).", "r²SCAN+rVV10 single point (8 atoms, 500 k-points): 28 s on 4 vCPUs (AMD EPYC).", "Together these used 8.5 vCPU-minutes."]}}